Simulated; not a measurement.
{"formula": "Ca3Mn4Si4", "space_group": "I-43m", "property": "Bader charges", "method": {"name": "r²SCAN, with Bader's analysis of the density", "program": "our DFT code", "known_error": "In our tests on over 100 crystals, our DFT code's and VASP's mean charges of an element differed by 0.01 e in the median, and by about 0.3 e at most, in perchlorates, where our DFT code's match a calculation with all the electrons."}, "notes": ["A Bader charge is not an oxidation state: in a salt it's usually smaller, and in an alloy it also counts how the atoms share the space.", "Our own script averages the atoms' charges, and gives any maximum of the density on a bond between two like atoms of a non-metal or metalloid to those atoms.", "The remaining notes are on the crystal's structure and ground state.", "r²SCAN can choose the wrong magnetic order, or give one to a crystal that really has none."], "caution": "The crystal's structure or ground state is in some doubt; see the notes after the results.", "values": {"mean_charges_e": {"Ca": 1.39, "Mn": 0.26, "Si": -1.3}, "mean_basin_volumes_Å3": {"Ca": 14.8, "Mn": 14.9, "Si": 28.5}}, "structure": {"cell": {"a": 7.584}, "sites": [["Ca", "6b", 0, 0.5, 0.5], ["Mn", "8c", 0.129, 0.129, 0.129], ["Si", "8c", 0.3117, 0.3117, 0.3117]], "relaxed_in": "r²SCAN", "starting_structure": "a calculated one from the Alexandria database"}, "ground_state": {"method": "r²SCAN", "program": "our DFT code", "energy_above_hull_meV_per_atom": 123, "magnetic_order": "antiferromagnetic"}, "notes_on_the_results": {"notes": ["The remaining notes are on the crystal's structure and ground state.", "In its magnetic order, a distortion strains the crystal by up to 0.7% and shifts atoms by up to 0.03 Å, which is averaged out in the structure that is given.", "Calculated moments can open a gap as narrow as this crystal's in one that is really a metal, as r²SCAN's do in TaSe₂, though a real gap may also be wider."]}, "run_times": {"this_property": ["Our DFT code, r²SCAN single point with Bader charges (22 atoms, 5×5×5 k-mesh, spin-polarised): 32 s on 16 vCPUs (AMD EPYC)."]}}